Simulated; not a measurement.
{"formula": "Ca4AgAu2", "space_group": "Cm", "property": "relaxed structure and formation energy", "method": {"name": "r²SCAN", "program": "dft", "known_error": "On alloys and other crystals with few anions or none in our tests, it missed measured formation enthalpies by 0.05 eV per atom and volumes by 1.5% on average. Its competing phases and elements may have used any of our builds. Put on one zero, their energies agreed within 0.13 meV per atom in nine of ten, but about one magnetic run in fifty ended in another state."}, "notes": ["A learned potential took the relaxation's first steps, and DFT finished it. No distortion of lower symmetry was looked for, except any that an order of spins or orbitals brings, so the crystal may be unstable against one.", "The values with spin–orbit coupling rest on a further run, with no atom moved. All the others leave it out.", "The hull is built from a list of measured and predicted phases of these elements, in the same method. Most of those were relaxed by a learned potential and then loosely by DFT, which in a few left the potential's cell as it was.", "In our tests the cohesive energies of 22 transition metals missed by 0.4 eV per atom on average, and a compound carries its elements' errors in proportion.", "The states at the Fermi level are averaged over about 0.1 eV.", "A label such as Ca1 counts that element's sites, in the structure's order.", "The formation energy is relative to fcc Ca, fcc Ag and fcc Au.", "Our list of phases has no other structure of this formula, so none was compared."], "values": {"formation_energy_eV_per_atom": -0.574, "energy_above_hull_meV_per_atom": 47, "cohesive_energy_eV_per_atom": 3.15, "band_gap_eV": 0.0, "states_at_fermi_level_per_eV_per_atom": 0.56, "unenhanced_sommerfeld_coefficient_mJ_per_K2_per_mol_of_atoms": 1.32, "density_g_per_cm3": 5.47, "volume_Å3_per_atom": 28.73, "magnetic_order": "none", "formation_energy_with_spin_orbit_eV_per_atom": -0.583, "band_gap_with_spin_orbit_eV": 0.0, "states_at_fermi_level_with_spin_orbit_per_eV_per_atom": 0.56, "dimensions_of_bonding": 3, "is_polar": true, "nearest_neighbours_Å": {"Ag–Au": 2.89, "Au–Au": 2.95, "Ca–Au": 3.02, "Ca–Ag": 3.1}, "neighbours": {"Ca1": "3 Au (1 at 3.02 and 2 at 3.07 Å) and 2 Ag at 3.12 and 3.15 Å", "Ca2": "3 Au (2 at 3.06 and 1 at 3.13 Å), 2 Ag at 3.15 and 3.16 Å and 7 Ca at 3.83 to 3.92 Å", "Ca3": "4 Au (3 at 3.08 and 1 at 3.14 Å) and 1 Ag at 3.19 Å", "Ca4": "4 Au (2 at 3.09 and 2 at 3.10 Å), 1 Ag at 3.13 Å and 2 Ca at 3.69 Å", "Ca5": "4 Au (2 at 3.07, 1 at 3.09 and 1 at 3.14 Å) and 2 Ag at 3.16 Å", "Ca6": "3 Au (2 at 3.03 and 1 at 3.10 Å), 2 Ag at 3.10 and 3.12 Å and 8 Ca at 3.69 to 4.05 Å", "Ag1": "2 Au at 2.89 Å and 7 Ca (3 at 3.12, 1 at 3.13 and 3 at 3.16 Å)", "Ag2": "7 Ca at 3.10 to 3.19 Å", "Au1": "2 Au at 2.95 Å and 7 Ca at 3.02 to 3.14 Å", "Au2": "7 Ca at 3.03 to 3.13 Å", "Au3": "1 Ag at 2.89 Å, 1 Au at 2.95 Å and 7 Ca at 3.06 to 3.14 Å"}, "shortest_distances_of_other_pairs_Å": {"Ag–Ag": 3.93}, "lowest_mixture_of_other_formulas": [{"formula": "Ca3Au2", "space_group": "R-3", "share_of_atoms": 0.714, "formation_energy_eV_per_atom": -0.747, "structure_is_by_analogy": true}, {"formula": "CaAg", "space_group": "Cmcm", "share_of_atoms": 0.286, "formation_energy_eV_per_atom": -0.306, "structure_is_from": "the Materials Project"}], "energy_above_that_mixture_meV_per_atom": 47}, "structure": {"cell": {"a": 11.74, "b": 9.154, "c": 7.952, "beta": 109.73}, "sites": [["Ca", "2a", 0, 0, 0], ["Ca", "2a", -0.001, 0, 0.4902], ["Ca", "2a", 0.4927, 0, 0.4879], ["Ca", "2a", 0.494, 0, 0.9967], ["Ca", "4b", 0.2185, 0.2441, 0.3551], ["Ca", "4b", 0.2277, 0.2437, 0.855], ["Ag", "2a", 0.7768, 0, 0.1298], ["Ag", "2a", 0.7815, 0, 0.6374], ["Au", "2a", 0.2733, 0, 0.1283], ["Au", "2a", 0.2821, 0, 0.6363], ["Au", "4b", 0.4392, 0.2522, 0.2162]], "relaxed_in": "r²SCAN", "before_relaxation": {"source": "a calculated one from the Alexandria database", "space_group": "Cm", "cell": {"a": 11.896, "b": 9.198, "c": 7.957, "beta": 109.78}, "sites": [["Ca", "2a", 0, 0, 0], ["Ca", "2a", 0.0001, 0, 0.4922], ["Ca", "2a", 0.4937, 0, 0.4899], ["Ca", "2a", 0.4941, 0, 0.997], ["Ca", "4b", 0.2179, 0.2442, 0.355], ["Ca", "4b", 0.2263, 0.2441, 0.8555], ["Ag", "2a", 0.7752, 0, 0.1299], ["Ag", "2a", 0.7822, 0, 0.6376], ["Au", "2a", 0.2719, 0, 0.1289], ["Au", "2a", 0.2828, 0, 0.6374], ["Au", "4b", 0.4407, 0.2521, 0.2174]]}}, "notes_on_the_results": {"notes": ["No lower state came from starting with parallel or opposed spins."]}, "run_times": {"relaxation_and_ground_state": ["The learned potential PET-MAD, first guess at the structure, which DFT may not use (14 atoms): 17 s on 4 vCPUs (AMD EPYC).", "r²SCAN single point (14 atoms, 24 k-points, spin-polarised): 88 s on 4 vCPUs (Intel Xeon).", "r²SCAN single point, 14 runs (14 atoms): from 11 s (105 k-points, light settings) to 67 s (105 k-points, spin-polarised, light settings) on 16 vCPUs, summing to 7.2 min.", "r²SCAN relaxation (14 atoms, 100 k-points, 4 steps): 37 s on 16 vCPUs (Intel Xeon).", "r²SCAN single point with band energies (14 atoms, 147 k-points, bands at 172 k-points): 89 s on 16 vCPUs (Intel Xeon).", "r²SCAN single point with density of states (14 atoms, 48 k-points, 384-point k-mesh for the density of states): 47 s on 16 vCPUs (Intel Xeon).", "r²SCAN+SOC single point with density of states (14 atoms, 48 k-points, 384-point k-mesh for the density of states): 2.9 min on 16 vCPUs (Intel Xeon).", "Together these used 3.6 vCPU-hours."]}}